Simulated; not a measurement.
{"formula": "Ni3AuZn2", "space_group": "P4/mmm", "property": "Mössbauer parameters", "of": {"nucleus": "197Au"}, "method": {"name": "r²SCAN", "program": "dft", "known_error": "Those of linear gold(I) were 11 to 38% too small, and those of square-planar gold(III) up to 1.9 mm/s off, most of all where the measured one is near zero."}, "notes": ["Spin–orbit coupling is left out, which can move the gradients at and beside Au. In our tests it moved some heavy elements' by next to nothing, and Bi's in Bi₂Se₃ by over half."], "structure": {"cell": {"a": 2.831, "c": 9.238}, "sites": [["Ni", "1a", 0, 0, 0], ["Ni", "2g", 0, 0, 0.3088], ["Au", "1d", 0.5, 0.5, 0.5], ["Zn", "2h", 0.5, 0.5, 0.1577]], "relaxed_in": "r²SCAN", "starting_structure": "a calculated one from the Alexandria database"}, "values": {"sites": {"Au": {"isomer_shift_mm_per_s": null, "quadrupole_splitting_mm_per_s": 0.23, "Vzz_1e21_V_per_m2": 2.18, "asymmetry": 0, "Vzz_axis": "along c"}}}, "ground_state": {"method": "r²SCAN", "program": "dft", "energy_above_hull_meV_per_atom": 49, "magnetic_order": "none"}, "notes_on_the_results": {"notes": ["The parameters are for atoms at rest. Velocities are for the γ ray of 77.3 keV. The splitting has the sign of eQVzz, for the ground level's tabulated quadrupole moment Q of +547 mb (Stone, IAEA, INDC(NDS)-0833, 2021).", "At Au the isomer shift comes out as +1.64 mm/s.", "By Löwdin's projections in the DFT code, Au's d orbitals hold 9.72 electrons, and dxy + dx²−y² − (dxz + dyz)/2 − dz² is +0.01, with z along the axis of Vzz. These counts move charge from anions to cations, so they compare only between sites with like neighbours, and to about 0.03 electron. A positive imbalance makes Vzz more positive, but uneven p orbitals, which aren't counted, often outweigh it.", "The isomer shift is against a source in Pt, from the density at the nucleus by a straight line that is fitted to the measured shifts of 12 sites. It misses those by nearly a fifth of their range, so the shift isn't given as a value."]}, "run_times": {"this_property": ["r²SCAN single point with electric field gradients (6 atoms, 5,292 k-points): 46 s on 4 vCPUs (Intel Xeon).", "r²SCAN single point with electric field gradients on a coarser k-mesh as a check (6 atoms, 2,420 k-points): 47 s on 4 vCPUs (Intel Xeon).", "r²SCAN single point (6 atoms, 1,152 k-points): 24 s on 4 vCPUs (AMD EPYC).", "Together these used 7.8 vCPU-minutes."]}}